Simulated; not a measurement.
{"formula": "MgRh2Zn2", "space_group": "P4/mbm", "property": "relaxed structure and formation energy", "method": {"name": "r²SCAN", "program": "dft", "known_error": "On alloys and other crystals with few anions or none in our tests, it missed measured formation enthalpies by 0.05 eV per atom and volumes by 1.5% on average. Its competing phases and elements may have used any of our builds. Put on one zero, their energies agreed within 0.13 meV per atom in nine of ten, but about one magnetic run in fifty ended in another state."}, "notes": ["A learned potential took the relaxation's first steps, and DFT finished it. No distortion of lower symmetry was looked for, except any that an order of spins or orbitals brings, so the crystal may be unstable against one.", "The hull is built from a list of measured and predicted phases of these elements, in the same method. Most of those were relaxed by a learned potential and then loosely by DFT, which in a few left the potential's cell as it was.", "In our tests the cohesive energies of 22 transition metals missed by 0.4 eV per atom on average, and a compound carries its elements' errors in proportion.", "The states at the Fermi level are averaged over about 0.1 eV.", "The formation energy is relative to hcp Mg, fcc Rh and hcp Zn.", "Our list of phases has no other structure of this formula, so none was compared."], "values": {"formation_energy_eV_per_atom": -0.422, "energy_above_hull_meV_per_atom": 46, "cohesive_energy_eV_per_atom": 3.53, "band_gap_eV": 0.0, "states_at_fermi_level_per_eV_per_atom": 0.3, "unenhanced_sommerfeld_coefficient_mJ_per_K2_per_mol_of_atoms": 0.7, "density_g_per_cm3": 8.25, "volume_Å3_per_atom": 14.53, "magnetic_order": "none", "dimensions_of_bonding": 3, "is_polar": false, "nearest_neighbours_Å": {"Rh–Zn": 2.5, "Mg–Zn": 2.71}, "neighbours": {"Mg": "4 Zn at 2.71 Å, 8 Rh at 2.99 Å and 2 Mg at 3.06 Å", "Rh": "6 Zn (2 at 2.50 and 4 at 2.57 Å), 4 Mg at 2.99 Å and 2 Rh at 3.06 Å", "Zn": "6 Rh (2 at 2.50 and 4 at 2.57 Å), 1 Zn at 2.52 Å and 2 Mg at 2.71 Å"}, "lowest_mixture_of_other_formulas": [{"formula": "MgRh5Zn6", "space_group": "Immm", "share_of_atoms": 0.693, "formation_energy_eV_per_atom": -0.472, "structure_is_from": "Alexandria"}, {"formula": "Mg6Rh5Zn", "space_group": "Immm", "share_of_atoms": 0.24, "formation_energy_eV_per_atom": -0.474, "structure_is_from": "Alexandria"}, {"formula": "Mg2RhZn3", "space_group": "R-3m", "share_of_atoms": 0.067, "formation_energy_eV_per_atom": -0.399, "structure_is_from": "Alexandria"}], "energy_above_that_mixture_meV_per_atom": 46}, "structure": {"cell": {"a": 6.891, "c": 3.06}, "sites": [["Mg", "2a", 0, 0, 0], ["Rh", "4h", 0.1678, 0.6678, 0.5], ["Zn", "4g", 0.3709, 0.8709, 0]], "relaxed_in": "r²SCAN", "before_relaxation": {"source": "a calculated one from the Alexandria database", "space_group": "P4/mbm", "cell": {"a": 6.988, "c": 3.085}, "sites": [["Mg", "2a", 0, 0, 0], ["Rh", "4h", 0.1679, 0.6679, 0.5], ["Zn", "4g", 0.3707, 0.8707, 0]]}}, "notes_on_the_results": {"notes": ["No lower state came from starting with parallel spins.", "Its electrons could fill whole bands, but these overlap the next by at least 1.02 eV."]}, "run_times": {"relaxation_and_ground_state": ["The learned potential PET-MAD, first guess at the structure, which DFT may not use (10 atoms): 14 s on 4 vCPUs (Intel Xeon).", "r²SCAN single point, 5 runs (10 atoms): from 7 s (216 k-points, light settings) to 14 s (550 k-points) on 4 vCPUs (AMD EPYC), summing to 55 s.", "r²SCAN relaxation (10 atoms, 252 k-points, 5 steps): 16 s on 4 vCPUs (AMD EPYC).", "r²SCAN single point with band energies (10 atoms, 288 k-points, bands at 168 k-points): 8 s on 16 vCPUs (AMD EPYC).", "Together these used 7.8 vCPU-minutes."]}}